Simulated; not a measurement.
{"material": "amorphous SiO₂/largely crystalline HfO₂ with an oxide layer of Th, at 10.9×10¹⁴ cations/cm²", "family": "thinner and thicker dipole layers between amorphous silica and largely crystalline hafnia", "design": {"dopant": "Th", "codopant": null, "share": 50, "cations": 12}, "added_cations_1e14_per_cm2": {"Th": 10.88}, "method": "Learned potentials made this structure. NEP89 quenched the two films, and PET-MAD relaxed them, and then, with every mass set to 25 u, melted the middle of the stack at 5000 K, held it at 3200 K for 4.5 ps, cooled it to 1400 K in 9 ps and then to 100 K, and relaxed it. r²SCAN at 500 eV (PAW, Γ point, dipole correction) then relaxed it for up to 12 steps, towards 0.12 eV/Å. Atoms tagged 0 stayed where the potentials put them, and those tagged 2 moved as one body. The undoped stacks' and crystalline oxides' values were calculated beforehand in the DFT code, with the same PAW files. A threshold shift is the vacuum step of a blank, which is the same stack with a layer of HfO₂, less this stack's. The blank's layer has as many cations as this one. What HSE06 adds to the blank is taken from a blank with eight. No cell was tested for whether bonds still join the silica to the hafnia.", "check_against_measurements": "At this dose the method failed its check. With La, Al and Y, mean shifts from the blank were 0.37 V off, where predicting no shift gives 0.29, though the three came out in the measured order. From the stack with no layer, which wasn't the check's zero, they were 0.20 V off. The measured values were interpolated or scaled from other doses, and the other elements and quantities are unchecked at this one. No measured shift was compared for Th.", "limits": "There is no silicon channel, gate metal or fixed charge, and the layer was put at the interface by hand. The potentials have no explicit long-range electrostatics. PET-MAD's energies favour large dipoles more than r²SCAN's do, so it probably exaggerates differences between layers. The slab's free faces can set its gap. The melt's height is fixed by an assumed volume for each oxide, which the added thickness mostly repeats.", "note": "This is one small glass. Its step scatters from glass to glass by 0.6 to 1.2 V, depending on the layer, so only the mean of many is a prediction. A state's shares are as the DFT code divides it among the atoms, and another division would give other shares.", "zero_of_the_shifts": "The blank only adds HfO₂ to HfO₂, which should shift nothing, yet its vacuum step lies 0.41 ± 0.05 V from that of the stack with no layer, for an unknown cause. So the zero of these shifts is unsure by about that much, and those from the blank were mostly more negative than the measured ones.", "threshold_shift_of_all_cells_V": {"mean": -0.515, "standard_error": 0.069, "cells": 127, "mean_from_the_stack_with_no_layer": -0.105}, "r2SCAN": {"vacuum_step_hafnia_less_silica_eV": -1.856, "slab_gap_eV": 3.972, "highest_filled_state_shares": {"Si": 0.01, "O": 0.93, "Hf": 0.02, "Th": 0.04}, "lowest_empty_state_shares": {"Si": 0.0, "O": 0.41, "Hf": 0.37, "Th": 0.23}, "threshold_shift_V": -0.22, "largest_force_left_eV_per_angstrom": 0.087, "dopants": {"Th": {"effective_coordination_number": 5.82, "oxygen_bond_angstrom": 2.342, "share_of_its_oxygens_on_Si": 0.35, "share_of_its_oxygens_on_Hf": 0.61}}, "Si_O_Si_bridges": 39, "oxygens_on_one_Si": 18, "O_O_bonds": 0}, "structure_from_the_learned_potentials": {"cell_angstrom": [10.5, 10.5, 31.0], "elements": "Si Si Si O O Si O Si O O O O O Si O Si O Si O O O Si O O Si O O O O O Si Si Si O Si Si O Si O O O O Si O Si O O O O O Si Si O O O Si Si O O O Si O O Si O O O O O O O O Hf O O O Hf O O O O O O O O O O O Hf Hf O O O O Hf O Hf Hf Hf Hf Hf O O O O Hf O Hf O Hf Hf O O O O Hf O O Hf O Hf Hf Hf O O Hf Hf O Hf Hf O O O O Hf O O O O O O O O O O O O Th Th O O Th Th O O Th O O O Th O O O O O O O O O Th Th O Th O Th Th O O Th O", "tags": "100000100111101010100010000011111100110000011010001111111110111101101000122212212212222111111221112121211212122211211122211221112212212111221221111111111111111111111111111111111111", "positions_angstrom": [[7.143, 3.046, 12.296], [4.351, 6.326, 8.641], [2.448, 8.462, 7.792], [2.838, 4.144, 5.952], [7.627, 9.33, 5.094], [5.653, 1.527, 7.541], [5.082, 0.852, 8.865], [7.677, 0.293, 5.789], [6.146, 0.677, 6.222], [0.81, 9.921, 20.278], [9.639, 8.118, 10.026], [7.423, 3.613, 13.793], [4.201, 0.149, 17.518], [7.079, 5.138, 5.894], [9.337, 10.171, 11.582], [1.261, 4.443, 6.202], [4.07, 6.489, 10.222], [0.442, 7.311, 6.143], [4.34, 9.594, 10.6], [1.574, 8.473, 6.408], [0.241, 3.421, 5.401], [9.214, 2.897, 5.717], [0.719, 6.729, 17.595], [8.537, 1.519, 5.058], [8.112, 7.9, 5.724], [5.745, 7.101, 8.483], [7.882, 7.853, 7.345], [10.353, 6.924, 7.593], [9.598, 4.152, 9.831], [1.38, 2.083, 16.663], [0.243, 7.371, 9.135], [9.105, 8.579, 11.483], [8.532, 5.053, 10.71], [0.798, 6.039, 9.881], [7.291, 6.694, 8.334], [4.309, 4.074, 6.63], [8.9, 8.134, 15.716], [4.25, 5.496, 13.915], [3.362, 9.729, 8.14], [4.557, 2.524, 6.943], [8.149, 4.062, 5.333], [8.451, 0.153, 7.206], [8.473, 1.536, 8.075], [7.562, 8.119, 11.748], [3.819, 0.062, 9.449], [7.405, 5.312, 7.486], [1.437, 8.442, 9.053], [3.285, 7.091, 7.706], [7.002, 2.208, 8.145], [9.685, 7.836, 5.29], [0.372, 1.78, 15.362], [8.756, 3.618, 19.414], [9.97, 8.037, 12.771], [5.644, 2.413, 12.246], [1.125, 7.252, 14.762], [9.44, 1.196, 11.095], [1.966, 2.157, 10.967], [9.121, 1.254, 9.518], [2.66, 1.081, 9.978], [4.376, 4.826, 8.065], [4.306, 2.452, 13.193], [7.234, 4.169, 11.122], [2.928, 2.404, 12.26], [0.635, 4.493, 9.391], [0.984, 4.418, 7.821], [1.678, 3.58, 10.232], [8.275, 5.162, 19.053], [9.368, 2.627, 7.315], [4.24, 6.21, 15.413], [7.318, 6.586, 5.16], [1.026, 5.926, 5.564], [5.529, 4.662, 5.705], [6.187, 9.873, 21.693], [3.752, 6.43, 24.12], [6.239, 1.184, 25.879], [3.752, 9.93, 24.121], [6.75, 2.546, 21.908], [6.281, 6.431, 23.922], [1.034, 6.426, 23.943], [8.476, 7.78, 18.27], [6.238, 4.682, 25.876], [3.44, 1.176, 25.94], [7.697, 0.78, 21.885], [8.679, 8.178, 25.942], [0.994, 4.677, 25.899], [6.239, 8.187, 25.872], [9.008, 2.923, 24.127], [5.076, 1.045, 22.299], [9.378, 10.082, 21.268], [2.478, 7.033, 16.287], [4.94, 8.273, 22.192], [1.966, 4.649, 21.073], [8.919, 10.432, 19.415], [6.281, 9.937, 23.918], [2.291, 6.428, 25.522], [7.184, 5.848, 21.435], [0.857, 6.489, 21.832], [4.747, 8.932, 18.777], [10.126, 1.175, 24.422], [0.542, 3.072, 21.591], [7.532, 9.928, 25.507], [6.359, 8.625, 14.062], [1.036, 9.928, 23.941], [2.173, 7.675, 20.896], [4.82, 4.478, 22.288], [2.29, 2.926, 25.522], [8.346, 3.252, 20.967], [10.123, 4.675, 24.425], [5.597, 6.092, 13.177], [7.532, 6.428, 25.509], [2.29, 9.928, 25.523], [9.008, 9.926, 24.125], [3.663, 8.882, 13.174], [3.436, 10.18, 20.02], [6.283, 2.926, 23.919], [3.69, 3.584, 20.69], [5.921, 3.614, 16.96], [10.405, 1.151, 22.218], [7.531, 2.925, 25.508], [3.439, 8.178, 25.939], [4.87, 4.68, 24.403], [5.346, 6.298, 21.44], [8.127, 6.975, 20.119], [1.036, 2.922, 23.94], [3.754, 2.929, 24.123], [1.054, 8.107, 19.142], [9.22, 6.473, 16.872], [4.348, 1.214, 14.222], [4.869, 8.181, 24.401], [4.871, 1.18, 24.402], [10.259, 4.761, 22.343], [0.995, 8.179, 25.9], [8.678, 4.675, 25.94], [7.854, 8.676, 21.336], [10.124, 8.178, 24.424], [5.6, 2.711, 20.322], [2.319, 2.021, 21.356], [10.404, 8.316, 22.339], [0.995, 1.179, 25.899], [8.681, 1.174, 25.941], [3.209, 2.722, 18.816], [9.009, 6.427, 24.13], [3.438, 4.679, 25.937], [5.918, 7.394, 19.639], [1.755, 5.006, 15.688], [0.486, 1.632, 11.432], [0.094, 3.105, 14.481], [2.15, 0.578, 18.284], [8.129, 3.479, 15.87], [0.527, 9.589, 17.727], [0.934, 0.506, 14.565], [5.784, 1.776, 18.229], [4.927, 9.773, 15.214], [7.351, 5.798, 16.268], [4.584, 5.218, 19.872], [1.46, 4.241, 17.727], [2.837, 8.277, 18.26], [10.418, 3.345, 19.603], [10.201, 6.854, 20.201], [7.859, 6.978, 13.859], [4.3, 3.87, 14.001], [8.341, 1.992, 11.96], [6.01, 10.253, 19.691], [7.942, 6.253, 9.746], [5.344, 8.144, 17.067], [2.796, 8.97, 15.655], [2.897, 5.904, 13.11], [9.791, 4.418, 17.091], [9.417, 1.41, 16.03], [5.042, 7.867, 11.71], [2.345, 10.196, 21.882], [9.42, 5.622, 14.871], [1.522, 9.106, 13.698], [3.202, 5.675, 17.722], [8.732, 9.956, 17.26], [0.749, 5.179, 13.66], [9.212, 5.552, 12.095], [8.039, 2.608, 18.358], [5.443, 5.771, 17.589], [6.764, 0.47, 16.657]]}, "structure_after_r2SCAN": {"cell_angstrom": [10.5, 10.5, 31.0], "elements": "Si Si Si O O Si O Si O O O O O Si O Si O Si O O O Si O O Si O O O O O Si Si Si O Si Si O Si O O O O Si O Si O O O O O Si Si O O O Si Si O O O Si O O Si O O O O O O O O Hf O O O Hf O O O O O O O O O O O Hf Hf O O O O Hf O Hf Hf Hf Hf Hf O O O O Hf O Hf O Hf Hf O O O O Hf O O Hf O Hf Hf Hf O O Hf Hf O Hf Hf O O O O Hf O O O O O O O O O O O O Th Th O O Th Th O O Th O O O Th O O O O O O O O O Th Th O Th O Th Th O O Th O", "tags": "100000100111101010100010000011111100110000011010001111111110111101101000122212212212222111111221112121211212122211211122211221112212212111221221111111111111111111111111111111111111", "positions_angstrom": [[6.969, 2.945, 12.114], [4.351, 6.326, 8.641], [2.448, 8.462, 7.792], [2.838, 4.144, 5.952], [7.627, 9.33, 5.094], [5.653, 1.527, 7.541], [5.072, 0.853, 8.863], [7.677, 0.293, 5.789], [6.146, 0.677, 6.222], [0.352, 9.567, 20.117], [9.571, 8.159, 9.953], [7.18, 3.604, 13.576], [3.824, -0.161, 17.364], [7.079, 5.138, 5.894], [9.259, 10.096, 11.626], [1.261, 4.443, 6.202], [3.989, 6.478, 10.191], [0.442, 7.311, 6.143], [4.192, 9.714, 10.66], [1.574, 8.473, 6.408], [0.241, 3.421, 5.401], [9.214, 2.897, 5.717], [0.333, 6.417, 17.419], [8.537, 1.519, 5.058], [8.112, 7.9, 5.724], [5.745, 7.101, 8.483], [7.882, 7.853, 7.345], [10.353, 6.924, 7.593], [9.53, 4.075, 9.728], [0.926, 1.775, 16.525], [0.206, 7.376, 9.129], [8.926, 8.521, 11.402], [8.411, 4.909, 10.588], [0.678, 6.026, 9.9], [7.291, 6.694, 8.334], [4.309, 4.074, 6.63], [8.534, 7.84, 15.56], [3.982, 5.254, 13.713], [3.362, 9.729, 8.14], [4.557, 2.524, 6.943], [8.149, 4.062, 5.333], [8.451, 0.153, 7.206], [8.473, 1.536, 8.075], [7.377, 8.088, 11.568], [3.764, 0.115, 9.428], [7.405, 5.312, 7.486], [1.44, 8.408, 9.068], [3.285, 7.091, 7.706], [7.002, 2.208, 8.145], [9.685, 7.836, 5.29], [-0.054, 1.476, 15.203], [8.316, 3.309, 19.237], [9.704, 7.845, 12.665], [5.506, 2.237, 12.088], [0.881, 6.943, 14.545], [9.357, 1.109, 11.084], [1.861, 2.107, 10.901], [9.096, 1.164, 9.503], [2.547, 1.137, 9.808], [4.376, 4.826, 8.065], [4.203, 2.245, 13.097], [7.086, 4.012, 10.885], [2.81, 2.228, 12.206], [0.572, 4.486, 9.373], [0.984, 4.418, 7.821], [1.568, 3.579, 10.274], [7.805, 4.847, 18.88], [9.368, 2.627, 7.315], [3.872, 5.997, 15.198], [7.318, 6.586, 5.16], [1.026, 5.926, 5.564], [5.529, 4.662, 5.705], [5.743, 9.549, 21.515], [3.291, 6.092, 23.95], [5.778, 0.845, 25.709], [3.291, 9.591, 23.952], [6.279, 2.235, 21.737], [5.82, 6.092, 23.752], [0.573, 6.088, 23.773], [8.059, 7.474, 18.109], [5.777, 4.343, 25.706], [2.979, 0.838, 25.77], [7.227, 0.469, 21.719], [8.218, 7.84, 25.772], [0.533, 4.338, 25.729], [5.778, 7.848, 25.702], [8.548, 2.585, 23.958], [4.609, 0.708, 22.137], [8.919, 9.788, 21.067], [2.141, 6.768, 16.128], [4.476, 7.947, 22.02], [1.534, 4.309, 20.916], [8.46, 10.154, 19.239], [5.82, 9.599, 23.748], [1.83, 6.089, 25.353], [6.732, 5.537, 21.269], [0.401, 6.144, 21.66], [4.314, 8.599, 18.625], [9.665, 0.836, 24.253], [0.113, 2.736, 21.419], [7.071, 9.59, 25.337], [6.07, 8.389, 13.86], [0.575, 9.59, 23.772], [1.73, 7.331, 20.734], [4.396, 4.113, 22.12], [1.83, 2.587, 25.352], [7.851, 2.94, 20.772], [9.662, 4.336, 24.255], [5.294, 5.922, 12.984], [7.071, 6.089, 25.34], [1.83, 9.589, 25.353], [8.547, 9.588, 23.956], [3.392, 8.647, 13.095], [2.998, 9.836, 19.846], [5.822, 2.588, 23.75], [3.246, 3.22, 20.516], [5.552, 3.294, 16.79], [9.929, 0.839, 22.052], [7.07, 2.586, 25.339], [2.978, 7.839, 25.769], [4.409, 4.341, 24.233], [4.89, 5.952, 21.259], [7.677, 6.658, 19.952], [0.575, 2.583, 23.77], [3.293, 2.59, 23.954], [0.613, 7.769, 18.978], [8.846, 6.161, 16.719], [4.259, 0.99, 14.101], [4.408, 7.843, 24.231], [4.41, 0.841, 24.233], [9.813, 4.417, 22.18], [0.534, 7.84, 25.73], [8.217, 4.336, 25.77], [7.419, 8.368, 21.154], [9.664, 7.839, 24.255], [5.139, 2.342, 20.145], [1.865, 1.662, 21.174], [9.949, 7.951, 22.18], [0.534, 0.841, 25.73], [8.22, 0.836, 25.771], [2.742, 2.408, 18.634], [8.548, 6.088, 23.96], [2.977, 4.34, 25.768], [5.475, 7.062, 19.481], [1.426, 4.686, 15.551], [0.395, 1.569, 11.389], [-0.357, 2.822, 14.374], [1.741, 0.215, 18.041], [7.779, 3.201, 15.673], [0.078, 9.258, 17.571], [0.566, 0.259, 14.382], [5.415, 1.446, 18.063], [4.598, 9.459, 15.091], [6.986, 5.476, 16.079], [4.154, 4.853, 19.71], [1.09, 3.948, 17.565], [2.391, 8.002, 18.094], [9.967, 3.044, 19.448], [9.757, 6.504, 20.024], [7.591, 6.704, 13.695], [4.206, 3.646, 13.928], [8.22, 1.919, 11.888], [5.576, 9.918, 19.521], [7.936, 6.215, 9.727], [4.915, 7.817, 16.916], [2.389, 8.76, 15.533], [2.589, 5.46, 12.922], [9.388, 4.121, 16.965], [8.988, 1.077, 15.842], [4.917, 7.891, 11.641], [1.906, 9.823, 21.69], [9.128, 5.389, 14.757], [1.215, 8.855, 13.541], [2.855, 5.404, 17.55], [8.33, 9.626, 17.064], [0.464, 4.862, 13.527], [9.013, 5.343, 12.019], [7.635, 2.29, 18.17], [5.08, 5.434, 17.398], [6.35, 0.114, 16.476]]}, "run_times": ["melt and quench of 2 cells with the learned potential PET-MAD, 64 runs (180 atoms): 2,198 to 5,347 s each on 4 vCPUs (AMD EPYC, Intel Xeon).", "r²SCAN relaxation, 127 runs (180 atoms): 214 to 1,680 s each on 16 vCPUs (AMD EPYC, Intel Xeon).", "HSE06 single point, 4 runs (180 atoms): 546 to 1,137 s each on 16 vCPUs (AMD EPYC, Intel Xeon)."]}